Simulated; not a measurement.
{"formula": "YIn2Sn2", "space_group": "Cmcm", "property": "Mössbauer parameters", "of": {"nucleus": "119Sn"}, "method": {"name": "r²SCAN", "program": "dft", "known_error": "In our tests its isomer shifts missed 27 measured ones by 0.12 mm/s on average, and its splittings were typically a quarter off, and too large for tin(II)."}, "notes": ["The parameters are for atoms at rest. Velocities are for the γ ray of 23.87 keV. The splitting has the sign of eQVzz, for the excited level's tabulated quadrupole moment Q of −132 mb (Stone, IAEA, INDC(NDS)-0833, 2021). A site's number counts its element's sites in the structure's order.", "The isomer shift is against CaSnO₃ or SnO₂, from the density at the nucleus by a straight line that is fitted to the measured shifts of 27 sites. How well it ranks similar crystals hasn't been tested.", "Spin–orbit coupling is left out, which can move the gradients at and beside In and Sn. In our tests it moved some heavy elements' by next to nothing, and Bi's in Bi₂Se₃ by over half.", "The remaining notes are on the crystal's structure and ground state.", "r²SCAN puts grey tin, the reference for Sn, about 0.1 eV per atom too far below white tin, the metal (against the real difference in Mehl et al., arXiv:2010.07168). So a metal's formation energy can be about 0.1 eV too high for each Sn atom, as our fit to measured intermetallics also finds, with a wide scatter. That changes its energy above the hull only where elemental Sn is a competing phase."], "values": {"sites": {"Sn1": {"isomer_shift_mm_per_s": 2.35, "quadrupole_splitting_mm_per_s": -2.29, "Vzz_1e21_V_per_m2": 27.6, "asymmetry": 0.04, "Vzz_axis": "along b"}, "Sn2": {"isomer_shift_mm_per_s": 2.27, "quadrupole_splitting_mm_per_s": 0.74, "Vzz_1e21_V_per_m2": -8.94, "asymmetry": 0.03, "Vzz_axis": "along b"}}, "mean_isomer_shift_mm_per_s": 2.31}, "structure": {"cell": {"a": 4.383, "b": 27, "c": 4.395}, "sites": [["Y", "4c", 0, 0.1564, 0.25], ["In", "4c", 0, 0.5484, 0.25], ["In", "4c", 0, 0.9454, 0.25], ["Sn", "4c", 0, 0.358, 0.25], ["Sn", "4c", 0, 0.7501, 0.25]], "relaxed_in": "r²SCAN", "starting_structure": "a calculated one from the Alexandria database"}, "ground_state": {"method": "r²SCAN", "program": "dft", "energy_above_hull_meV_per_atom": 77, "magnetic_order": "none"}, "notes_on_the_results": {"notes": ["By Löwdin's projections, Sn1's valence shell holds 1.45 s and 2.67 p electrons, of which the p orbital along the axis of Vzz holds 0.69 electrons, and the two across it 0.99 each on average; Sn2's valence shell holds 1.47 s and 2.61 p electrons, of which the p orbital along the axis of Vzz holds 0.97 electrons, and the two across it 0.82 each on average. These counts move charge from anions to cations, so they compare only between sites with like neighbours, and to about 0.03 electron. In our tests such counts followed large changes of a gradient, but not always those of about 10%. In a few test crystals an s electron was worth about +3.6 mm/s of shift, and a p electron −0.4."]}, "run_times": {"this_property": ["r²SCAN single point with electric field gradients, 2 runs (10 atoms): 15 s (720 k-points) and 27 s (1,600 k-points) on 16 vCPUs (AMD EPYC).", "r²SCAN single point (10 atoms, 336 k-points): 26 s on 16 vCPUs (AMD EPYC).", "Together these used 18 vCPU-minutes."]}}